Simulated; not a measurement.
{"formula": "LaP", "space_group": "Fm-3m", "property": "a U for most anions' p and metals' d shells, and the gap", "method": {"name": "ACBN0, starting from the crystal as relaxed in r²SCAN", "program": "Octopus 16.4; Quantum ESPRESSO 7.5", "run_in": "PBEsol+U by ACBN0", "as_run": ["Octopus calculated a U, less its J, for each shell below, from its own orbitals and occupations by ACBN0, self-consistently in PBEsol, without spin or spin–orbit coupling and with no atom moved."], "in_general": "ACBN0 gives most anions' p shells and most metals' filled or filling d shells a U, from their Hartree–Fock energy, self-consistently in PBEsol without spin–orbit coupling. Its orbitals aren't orthogonalised, which can change gaps by 1 eV. A magnet starts from its ground state's order, and its orbitals' states aren't searched. On 67 crystals, four magnetic, our tests missed measured gaps by 0.5 eV on average, and by up to 2.4. Octopus calculates the U's and the bands, and Quantum ESPRESSO checks the gap with the same U's. Our own scripts read the gaps from them."}, "notes": ["Octopus calculated a U, less its J, for each shell below, from its own orbitals and occupations by ACBN0, self-consistently in PBEsol, without spin or spin–orbit coupling and with no atom moved.", "Hubbard U: P 3p 3.28 eV. No other shell gets one. A state counts towards a U by its share on that shell, so the U is smaller, often by half, where the shell's band mixes with another.", "The band edges were sought on the k-mesh, and at the ground state's own edges and nearest valleys."], "values": {"band_gap_by_ACBN0_in_eV": null, "mean_U_of_the_most_electronegative_anion's_p_shell_by_ACBN0_in_eV": null}, "structure": {"cell": {"a": 6.071}, "sites": [["La", "4a", 0, 0, 0], ["P", "4b", 0.5, 0.5, 0.5]], "relaxed_in": "r²SCAN", "starting_structure": "a measured one from the Crystallography Open Database"}, "notes_on_the_results": {"notes": ["Warning: ACBN0 is not settled, since Quantum ESPRESSO, which checks each of its gaps with the same U's, couldn't complete that here. So the values below may be far off, and don't count as results.", "Band gap: those U's give 0.37 eV. It is indirect, and the least direct one is 0.77 eV. In plain PBEsol, on the same structure, there is no gap."]}, "run_times": {"this_calculation": ["Octopus, PBEsol ACBN0 self-consistent DFT+U ground state with a second run without U (2 atoms, 4×4×4 k-mesh, 26×26×26 real-space grid): 68 s on 16 vCPUs (Intel Xeon)."]}}